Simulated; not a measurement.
{"property": "adsorption energy", "adsorbate": "Al(acac)3", "adsorbate_name": "tris(acetylacetonato)aluminium", "adsorbate_formula": "C15H21AlO6", "surface": "bare Cu(111)", "series": ["Adsorption of compounds of Al on bare Cu(111), changing the ligands", "Adsorption of the compounds M(acac)3 on bare Cu(111), changing the central atom M", "Adsorption of Al(acac)3 on the metals, nitrides and oxides that meet in selective deposition, changing the surface"], "definition": "The energy of the slab with one adsorbate, less those of the relaxed clean slab and the free adsorbate, so that a negative one means binding. It has no zero-point, thermal or spin–orbit term.", "method": "Plane-wave PAW DFT, with a dipole correction and Gaussian smearing of 0.2 eV, extrapolated to none. r²SCAN+rVV10 relaxed the slabs at a cutoff of 570 eV with a shifted 2×2 mesh, and their energies are single points with a shifted 3×3 mesh. rev-vdW-DF2 and vdW-DF2 each relaxed the lowest structure and its references again, with no search of its own (so a looser form may be lower in it) and with the slab scaled to its own lattice, at 510 eV (570 for vdW-DF2). The free adsorbate is in a box, at Γ with 0.01 eV of smearing, relaxed from a conformer that the learned potential OrbMol chose. The DFT code's cutoffs are the middle of a smooth edge, and its single points have its search for lower electronic states. The slab's runs have no spin.", "slab": "The slab was cut from the bulk crystal, with 4 atomic layers. The lowest 2 are held at the bulk's places. Its pattern was then repeated in a wider cell. Its cell has 108 Cu, and one adsorbate on one side, which is 0.67 per nm².", "search": "The learned potential PET-MAD with D3 and another learned potential proposed poses from 240 starts and 64 further moves. DFT took a few steps in 10 trials, and went on to relax 4. The search was for the whole molecule, and didn't look for its reactions, whose products may lie much lower. Starts were put in contact, so a barrier may lie between the gas and a structure here.", "known_errors": "Against 16 measured energies of NH₃ and small organic molecules on Cu, Ag, Au and Pt, r²SCAN+rVV10 failed our check. It missed them by 0.22 eV on average (31% of their mean), always binding too strongly, and changes between like cases by 0.22 eV (42%). The other methods' errors in the energies were 11% in rev-vdW-DF2, 34% in vdW-DF2 and 55% in RPBE (4 cases). None of those adsorbates had Al. Against the RPA on its own structures, on Cu, Ru, Mo and TiN, r²SCAN+rVV10 bound molecules more strongly by 0.42 eV on average (44%, in 38 cases), and atoms and radicals by 0.45 eV (12%, in 17). rev-vdW-DF2 did so by 21% and 13%. In 70 random cases, two searches that were at least as thorough as this one differed by over 0.05 eV in five (by up to 1.2 eV, or about 50%), and in a sixth only one of them found a minimum with the molecule whole. So a lower structure is missed in a few per cent or more. In 25 cases, 1.3 to 2 times the area moved the energy by 0.02 eV on average (1%), and 0.19 at most. On ten metallic faces two more held layers moved CO's and O's energies by 0.06 eV on average (2%), and by 0.13 at most.", "adsorption_energy_eV": {"r²SCAN+rVV10": -1.13, "rev-vdW-DF2": -0.69, "vdW-DF2": -0.53}, "agreement": "The 3 functionals agree on the sign. They span 0.60 eV, or 53% of r²SCAN+rVV10's value.", "log10_of_the_desorption_rate_per_s": {"about": "Only an estimate, which takes the binding energy for the barrier. Its prefactor of 1e16 per second is assumed, and could be off by two or three powers of ten. Each 0.1 eV of error in the energy is about another, and r²SCAN+rVV10 mostly binds too strongly, so the true rate is probably higher, and may lie outside the range. A reaction may come first.", "150 °C": {"r²SCAN+rVV10": 3, "range_over_the_functionals": [3, 10]}, "300 °C": {"r²SCAN+rVV10": 6, "range_over_the_functionals": [6, 11]}}, "in_r²SCAN+rVV10": {"geometry": {"about": "A bond here is a distance within 0.4 Å of the sum of two covalent radii, or 0.3 Å with H.", "binding": "1 of its O is bonded to 1 Cu of the surface.", "bonds_to_the_surface": {"adsorbate O (which had bonds to 1 C and 1 Al) to surface Cu": {"ang": [2.37], "bond_index_ICOBI": [0.06]}}, "height_of_its_lowest_O_over_the_outermost_Cu_ang": 2.46, "its_most_changed_bonds_free_and_adsorbed_ang": {"C–O": [[1.27, 1.3], [1.27, 1.299], [1.27, 1.272], [1.27, 1.271]], "Al–O": [[1.881, 1.899], [1.884, 1.9], [1.884, 1.897], [1.882, 1.89]], "C–C": [[1.398, 1.413], [1.398, 1.411], [1.499, 1.486], [1.499, 1.486]]}, "angles_free_and_adsorbed_deg": {"at its bonded O": [[128.7], [117.6]]}, "largest_move_in_the_slab_but_for_H_ang": {"Cu": 0.1}, "shortest_distance_to_its_periodic_images_ang": 4.24}, "parts_of_the_energy_eV": {"straining_the_slab": 0.08, "straining_the_adsorbate": 0.67, "between_its_periodic_images_without_the_slab": -0.01, "joining_the_two_in_those_shapes": -1.87}, "rVV10's_term_within_the_whole_eV": -1.17, "bader_charges_e": {"net_on_the_adsorbate's_atoms": -0.1, "at_its_closest_bonds_before_and_after": {"adsorbate O (which had bonds to 1 C and 1 Al)": [-1.32, -1.34], "surface Cu": [-0.03, 0.11]}}, "dipole_of_the_free_adsorbate_debye": 0.28, "work_function_clean_and_covered_eV": [4.94, 3.22], "d_band_centre_of_the_clean_site_from_the_fermi_level_eV": {"Cu": -2.6}, "other_relaxed_structures": [{"binding": "No atom of it is within bonding distance of the surface, and it has no ordinary hydrogen bond.", "energy_from_the_same_zero_eV": -1.01}], "structure": {"about": "In Å, from the slab's nearest atom, with z along the outward normal.", "cell_ang": [[13.081, 0.0, 0.0], [-6.541, 11.329, 0.0], [0.0, 0.0, 30.0]], "adsorbate": ["Al -3.33 -1.89 3.71", "C -0.63 -5.08 3.59", "C -1.16 -3.69 3.42", "O -2.39 -3.52 3.67", "C -0.30 -2.64 3.07", "C -0.79 -1.36 2.82", "C 0.08 -0.16 2.93", "O -2.05 -1.15 2.56", "H -0.85 -5.44 4.60", "H 0.44 -5.15 3.39", "H -1.16 -5.74 2.90", "H 0.77 -2.79 3.11", "H -0.21 0.62 2.22", "H -0.11 0.25 3.93", "H 1.14 -0.39 2.83", "C -6.12 1.24 3.50", "C -5.54 -0.13 3.31", "O -4.30 -0.26 3.56", "C -6.37 -1.21 2.95", "C -5.83 -2.49 2.75", "C -6.67 -3.71 2.92", "O -4.57 -2.67 2.52", "H -5.52 1.96 2.93", "H -7.15 1.30 3.17", "H -6.04 1.52 4.55", "H -7.44 -1.09 2.99", "H -7.74 -3.51 2.83", "H -6.37 -4.50 2.22", "H -6.44 -4.09 3.92", "C -5.83 -2.70 6.99", "C -4.64 -2.15 6.27", "O -4.48 -2.55 5.07", "C -3.76 -1.27 6.91", "C -2.59 -0.83 6.29", "C -1.61 0.03 7.03", "O -2.27 -1.13 5.09", "H -5.76 -3.78 7.02", "H -5.93 -2.30 8.00", "H -6.73 -2.46 6.41", "H -3.96 -0.97 7.93", "H -1.90 0.19 8.06", "H -1.53 0.99 6.51", "H -0.62 -0.43 6.98"], "nearest_atoms_of_the_slab": ["Cu 0.00 0.00 0.00", "Cu -6.58 -3.81 0.00", "Cu -4.37 -2.55 0.15", "Cu -2.21 -1.26 0.14", "Cu -6.58 -1.26 0.11", "Cu -6.56 -6.32 0.04", "Cu -0.02 2.51 0.04", "Cu -0.01 -2.56 0.09", "Cu -4.37 -5.08 0.04", "Cu -2.20 1.27 0.04", "Cu -2.19 -6.33 0.06", "Cu 2.17 -1.28 0.04", "Cu -8.76 -2.54 0.04", "Cu -4.38 2.51 0.05", "Cu -0.01 -5.07 0.05", "Cu -6.56 1.25 0.05", "Cu -8.75 -5.06 0.04", "Cu 2.17 1.25 0.04", "Cu -8.75 -0.01 0.06", "Cu -4.38 0.01 0.05", "Cu 2.17 -3.80 0.06", "Cu -2.19 -3.82 0.04", "Cu -6.56 3.76 0.06", "Cu -8.74 2.50 0.06"]}}, "as_the_other_functionals_relaxed_it": {"rev-vdW-DF2": {"lattice_longer_by_percent": 1.3, "binding": "No atom of it is within bonding distance of the surface, and it has no ordinary hydrogen bond.", "distance_from_its_H_to_Cu_ang": 2.41}, "vdW-DF2": {"lattice_longer_by_percent": 5.4, "binding": "No atom of it is within bonding distance of the surface, and it has no ordinary hydrogen bond.", "distance_from_its_H_to_Cu_ang": 2.57}}, "orbital_levels_from_the_vacuum_eV": {"about": "An empty level within 1.2 eV of the vacuum is left out.", "r²SCAN+rVV10": {"free_adsorbate": {"highest_filled": -5.53, "lowest_empty": -1.93}}}, "runs_below": "They are those on the slab with its adsorbate, and any that ran out of memory. The references' had like inputs, and are left out with their warnings. The first steps were stopped after six on purpose, which the DFT code can call a failure.", "run_times": ["relaxations with a learned potential, and not DFT (151 atoms): 64 s on one shared H100.", "search for poses with the learned potential PET-MAD-S 1.6.0 and D3 (151 atoms): 3,180 s on 16 vCPUs (AMD EPYC).", "r²SCAN+rVV10 first steps from several poses in the DFT code, 3 runs (151 atoms): 1,078 to 4,328 s each on 8 vCPUs (AMD EPYC, Intel Xeon).", "r²SCAN+rVV10 relaxation, 4 runs (151 atoms): 946 to 1,395 s each on 8 vCPUs (AMD EPYC).", "r²SCAN+rVV10 single point, 2 runs (151 atoms): 751 to 1,480 s each on 16 vCPUs (AMD EPYC).", "rev-vdW-DF2 relaxation (151 atoms): 1,638 s on 8 vCPUs (Intel Xeon).", "rev-vdW-DF2 single point (151 atoms): 77 s on 32 vCPUs (AMD EPYC).", "run in the DFT code that needed more memory: 219 s on 8 vCPUs (AMD EPYC).", "vdW-DF2 relaxation (151 atoms): 811 s on 16 vCPUs (Intel Xeon).", "vdW-DF2 single point (151 atoms): 190 s on 32 vCPUs (Intel Xeon)."]}